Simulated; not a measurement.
{"material": "amorphous Al₀.₅Hf₀.₅O₁.₅N₀.₁₇ on GaN", "family": "amorphous insulators on GaN and silicon carbide", "design": {"channel": "GaN", "host": "Al", "guest": "Hf", "share": 0.5, "nitrogen": 0.1}, "what": "one periodic stack of amorphous Al₀.₅Hf₀.₅O₁.₅N₀.₁₇ and GaN(0001), with two interfaces", "formula": "Al22Ga120Hf22H18N128O74", "method": "Quenched from the melt with the learned potential PET-MAD, and partly relaxed in r²SCAN with the channel's inner planes held. The barriers use this stack's line-up, HSE06 edges for the channel, and dielectric-dependent PBE0 edges for the vibrating glass. The channel is two mirrored halves, whose backs are capped with hydrogen and face each other across a gap.", "check_against_measurements": {"summary": "Barriers for holes were compared with 18 photoemission values from three groups, mostly of simple oxides on GaN. A change of insulator within one group's values was 0.63 eV off, against 1.03 eV for predicting no change, but among the metal oxides alone it was hardly better than predicting no change. Barriers for electrons failed the same check (1.6 eV off, no better than no change), and oxynitrides, the interface's own dipole and the other properties are unchecked.", "properties": {"barrier for holes": {"bar": "missed, with an error in a change of 0.63 eV, where 0.5 was allowed and predicting no change gives 1.03", "least_change_taken_as_resolved": "0.65 eV"}}, "failed": {"barrier for electrons": "an error in a change of 1.63 eV, against a bar of 0.50 and 1.60 for predicting no change"}}, "known_limit": "Against 12 measured cases on GaN and SiC, ten of this method's conduction edges were within about 0.8 eV, as often high as low. MgO's was about 3 eV too low, and that of an oxide of Al and Ti 1.5 eV too high. So a change in the barrier for electrons between insulators was no better than predicting none.", "caveats": ["By our own rule, a cell is partly crystallised if its cations' strongest Bragg peak is over half a perfect crystal's. Glassy ones have 0.15 to 0.4 of it, and some lie between.", "The hybrid's gaps of these glasses can miss those of real films by about 2 eV either way. Silica's is 9.9 eV against a measured 8.9 (Afanas'ev and Stesmans, 2000), and MgO's barriers on GaN are 2.3 eV for holes and 0.1 for electrons, against a measured 1.2 and 2.8 (Supardan and colleagues, 2019)."], "against_photoemission": "This very pair wasn't compared. In the check's Al₂O₃ on GaN, the insulator's conduction edge over the channel's valence edge is 0.13 eV above the median of 3 series of measurements (whose values span 0.8 eV), and the barrier for holes is within 0.1 eV of the median of 2 series of measurements (whose values span 0.8 eV). In the check's Al₀.₆₄Ti₀.₃₆O₁.₆₈ on GaN, the insulator's conduction edge over the channel's valence edge is 1.55 eV above one group's measured value, and the barrier for holes is 0.66 eV above one group's measured value. In the check's HfO₂ on GaN, the barrier for holes is 0.31 eV above the median of 2 series of measurements (whose values span 1.3 eV). Nitrogen moves the valence edge, and this design may miss by another amount.", "quench_ps": 13.8, "partly_crystallised": false, "strongest_bragg_peak_of_the_cations": 0.235, "barriers_ev": {"electrons": 1.756, "holes": 0.838}, "r2scan_gap_at_one_k_point_ev": 2.172, "largest_force_left_ev_angstrom": 0.2, "structure_from_learned_potential": {"lattice_angstrom": [[9.567, 5.524, 0.0], [-9.567, 5.524, 0.0], [0.0, 0.0, 44.632]], "sites_fractional": [["Ga", 1.0, 0.5042, 0.6269], ["Ga", 0.1692, 0.8341, 0.6272], ["Ga", 0.0021, 0.9986, 0.6315], ["Ga", 0.1646, 0.3306, 0.6281], ["Ga", 0.3357, 0.6669, 0.6247], ["Ga", 0.3422, 0.1722, 0.6304], ["Ga", 0.4993, 0.5044, 0.6298], ["Ga", 0.6711, 0.8403, 0.629], ["Ga", 0.5, 0.9979, 0.628], ["Ga", 0.6661, 0.3337, 0.6272], ["Ga", 0.8302, 0.6644, 0.628], ["Ga", 0.8371, 0.1759, 0.6281], ["N", 0.1685, 0.6689, 0.613], ["N", 0.3354, 0.0039, 0.615], ["N", 0.171, 0.1654, 0.6155], ["N", 0.3314, 0.4964, 0.6141], ["N", 0.5034, 0.835, 0.6129], ["N", 0.5003, 0.3386, 0.6148], ["N", 0.6661, 0.6699, 0.6149], ["N", 0.8416, 0.0077, 0.6151], ["N", 0.6649, 0.1655, 0.6137], ["N", 0.8304, 0.5005, 0.6129], ["N", 0.9997, 0.8312, 0.6148], ["N", 0.0038, 0.3382, 0.6138], ["Ga", 0.1663, 0.6668, 0.5696], ["Ga", 0.3339, 0.0012, 0.5706], ["Ga", 0.1671, 0.1657, 0.5713], ["Ga", 0.3332, 0.4987, 0.5702], ["Ga", 0.5014, 0.8342, 0.5697], ["Ga", 0.4996, 0.3339, 0.5708], ["Ga", 0.6663, 0.6671, 0.5708], ["Ga", 0.8352, 0.0013, 0.5711], ["Ga", 0.6664, 0.1663, 0.5702], ["Ga", 0.8327, 0.5003, 0.5698], ["Ga", 0.9997, 0.8333, 0.5708], ["Ga", 0.0005, 0.3336, 0.5701], ["N", 0.0, 0.5, 0.5561], ["N", 0.1667, 0.8333, 0.5561], ["N", 0.0, 0.0, 0.5561], ["N", 0.1667, 0.3333, 0.5561], ["N", 0.3333, 0.6667, 0.5561], ["N", 0.3333, 0.1667, 0.5561], ["N", 0.5, 0.5, 0.5561], ["N", 0.6667, 0.8333, 0.5561], ["N", 0.5, 0.0, 0.5561], ["N", 0.6667, 0.3333, 0.5561], ["N", 0.8333, 0.6667, 0.5561], ["N", 0.8333, 0.1667, 0.5561], ["Ga", 0.0, 0.5, 0.5123], ["Ga", 0.1667, 0.8333, 0.5123], ["Ga", 0.0, 0.0, 0.5123], ["Ga", 0.1667, 0.3333, 0.5123], ["Ga", 0.3333, 0.6667, 0.5123], ["Ga", 0.3333, 0.1667, 0.5123], ["Ga", 0.5, 0.5, 0.5123], ["Ga", 0.6667, 0.8333, 0.5123], ["Ga", 0.5, 0.0, 0.5123], ["Ga", 0.6667, 0.3333, 0.5123], ["Ga", 0.8333, 0.6667, 0.5123], ["Ga", 0.8333, 0.1667, 0.5123], ["N", 0.1667, 0.6667, 0.4979], ["N", 0.3333, 1.0, 0.4979], ["N", 0.1667, 0.1667, 0.4979], ["N", 0.3333, 0.5, 0.4979], ["N", 0.5, 0.8333, 0.4979], ["N", 0.5, 0.3333, 0.4979], ["N", 0.6667, 0.6667, 0.4979], ["N", 0.8333, 1.0, 0.4979], ["N", 0.6667, 0.1667, 0.4979], ["N", 0.8333, 0.5, 0.4979], ["N", 0.0, 0.8333, 0.4979], ["N", 1.0, 0.3333, 0.4979], ["Ga", 0.1667, 0.6667, 0.4541], ["Ga", 0.3333, 1.0, 0.4541], ["Ga", 0.1667, 0.1667, 0.4541], ["Ga", 0.3333, 0.5, 0.4541], ["Ga", 0.5, 0.8333, 0.4541], ["Ga", 0.5, 0.3333, 0.4541], ["Ga", 0.6667, 0.6667, 0.4541], ["Ga", 0.8333, 1.0, 0.4541], ["Ga", 0.6667, 0.1667, 0.4541], ["Ga", 0.8333, 0.5, 0.4541], ["Ga", 0.0, 0.8333, 0.4541], ["Ga", 1.0, 0.3333, 0.4541], ["N", 0.0, 0.5, 0.4397], ["N", 0.1667, 0.8333, 0.4397], ["N", 0.0, 0.0, 0.4397], ["N", 0.1667, 0.3333, 0.4397], ["N", 0.3333, 0.6667, 0.4397], ["N", 0.3333, 0.1667, 0.4397], ["N", 0.5, 0.5, 0.4397], ["N", 0.6667, 0.8333, 0.4397], ["N", 0.5, 0.0, 0.4397], ["N", 0.6667, 0.3333, 0.4397], ["N", 0.8333, 0.6667, 0.4397], ["N", 0.8333, 0.1667, 0.4397], ["Ga", 0.0, 0.5, 0.3959], ["Ga", 0.1667, 0.8333, 0.3959], ["Ga", 0.0, 0.0, 0.3959], ["Ga", 0.1667, 0.3333, 0.3959], ["Ga", 0.3333, 0.6667, 0.3959], ["Ga", 0.3333, 0.1667, 0.3959], ["Ga", 0.5, 0.5, 0.3959], ["Ga", 0.6667, 0.8333, 0.3959], ["Ga", 0.5, 0.0, 0.3959], ["Ga", 0.6667, 0.3333, 0.3959], ["Ga", 0.8333, 0.6667, 0.3959], ["Ga", 0.8333, 0.1667, 0.3959], ["N", 0.1667, 0.6667, 0.3815], ["N", 0.3333, 1.0, 0.3815], ["N", 0.1667, 0.1667, 0.3815], ["N", 0.3333, 0.5, 0.3815], ["N", 0.5, 0.8333, 0.3815], ["N", 0.5, 0.3333, 0.3815], ["N", 0.6667, 0.6667, 0.3815], ["N", 0.8333, 1.0, 0.3815], ["N", 0.6667, 0.1667, 0.3815], ["N", 0.8333, 0.5, 0.3815], ["N", 0.0, 0.8333, 0.3815], ["N", 1.0, 0.3333, 0.3815], ["H", 0.3333, 1.0, 0.3587], ["H", 0.1667, 0.1667, 0.3587], ["H", 0.3333, 0.5, 0.3587], ["H", 0.5, 0.8333, 0.3587], ["H", 0.6667, 0.6667, 0.3587], ["H", 0.6667, 0.1667, 0.3587], ["H", 0.8333, 0.5, 0.3587], ["H", 0.0, 0.8333, 0.3587], ["H", 1.0, 0.3333, 0.3587], ["Ga", 0.9995, 0.4974, 0.9998], ["Ga", 0.1654, 0.8291, 0.0023], ["Ga", 0.0052, 0.0042, 0.9999], ["Ga", 0.1706, 0.3346, 0.0006], ["Ga", 0.3324, 0.6623, 0.9976], ["Ga", 0.3337, 0.1628, 0.9962], ["Ga", 0.4993, 0.5037, 0.998], ["Ga", 0.6743, 0.8357, 0.0044], ["Ga", 0.5041, 0.9969, 0.0004], ["Ga", 0.6646, 0.3268, 0.9988], ["Ga", 0.8365, 0.6626, 0.0056], ["Ga", 0.8395, 0.1674, 0.9999], ["N", 0.1675, 0.6626, 0.0139], ["N", 0.3363, 0.9971, 0.014], ["N", 0.1732, 0.1682, 0.0143], ["N", 0.3363, 0.5022, 0.014], ["N", 0.5003, 0.8285, 0.0139], ["N", 0.4998, 0.3342, 0.0112], ["N", 0.6661, 0.6633, 0.0156], ["N", 0.8406, 0.0041, 0.0158], ["N", 0.6687, 0.1636, 0.0143], ["N", 0.831, 0.4906, 0.0153], ["N", 0.0016, 0.8361, 0.0157], ["N", 0.0032, 0.3347, 0.0146], ["Ga", 0.1671, 0.6656, 0.058], ["Ga", 0.3341, 0.0005, 0.0578], ["Ga", 0.1683, 0.1671, 0.0578], ["Ga", 0.334, 0.5006, 0.0578], ["Ga", 0.499, 0.8325, 0.0581], ["Ga", 0.4995, 0.3334, 0.0567], ["Ga", 0.6654, 0.6652, 0.059], ["Ga", 0.8355, 0.0016, 0.059], ["Ga", 0.6673, 0.1665, 0.0581], ["Ga", 0.8329, 0.497, 0.0588], ["Ga", 0.0009, 0.8351, 0.0591], ["Ga", 0.0006, 0.3336, 0.0581], ["N", 0.0, 0.5, 0.0725], ["N", 0.1667, 0.8333, 0.0725], ["N", 0.0, 0.0, 0.0725], ["N", 0.1667, 0.3333, 0.0725], ["N", 0.3333, 0.6667, 0.0725], ["N", 0.3333, 0.1667, 0.0725], ["N", 0.5, 0.5, 0.0725], ["N", 0.6667, 0.8333, 0.0725], ["N", 0.5, 0.0, 0.0725], ["N", 0.6667, 0.3333, 0.0725], ["N", 0.8333, 0.6667, 0.0725], ["N", 0.8333, 0.1667, 0.0725], ["Ga", 0.0, 0.5, 0.1164], ["Ga", 0.1667, 0.8333, 0.1164], ["Ga", 0.0, 0.0, 0.1164], ["Ga", 0.1667, 0.3333, 0.1164], ["Ga", 0.3333, 0.6667, 0.1164], ["Ga", 0.3333, 0.1667, 0.1164], ["Ga", 0.5, 0.5, 0.1164], ["Ga", 0.6667, 0.8333, 0.1164], ["Ga", 0.5, 0.0, 0.1164], ["Ga", 0.6667, 0.3333, 0.1164], ["Ga", 0.8333, 0.6667, 0.1164], ["Ga", 0.8333, 0.1667, 0.1164], ["N", 0.1667, 0.6667, 0.1307], ["N", 0.3333, 1.0, 0.1307], ["N", 0.1667, 0.1667, 0.1307], ["N", 0.3333, 0.5, 0.1307], ["N", 0.5, 0.8333, 0.1307], ["N", 0.5, 0.3333, 0.1307], ["N", 0.6667, 0.6667, 0.1307], ["N", 0.8333, 1.0, 0.1307], ["N", 0.6667, 0.1667, 0.1307], ["N", 0.8333, 0.5, 0.1307], ["N", 0.0, 0.8333, 0.1307], ["N", 1.0, 0.3333, 0.1307], ["Ga", 0.1667, 0.6667, 0.1746], ["Ga", 0.3333, 1.0, 0.1746], ["Ga", 0.1667, 0.1667, 0.1746], ["Ga", 0.3333, 0.5, 0.1746], ["Ga", 0.5, 0.8333, 0.1746], ["Ga", 0.5, 0.3333, 0.1746], ["Ga", 0.6667, 0.6667, 0.1746], ["Ga", 0.8333, 1.0, 0.1746], ["Ga", 0.6667, 0.1667, 0.1746], ["Ga", 0.8333, 0.5, 0.1746], ["Ga", 0.0, 0.8333, 0.1746], ["Ga", 1.0, 0.3333, 0.1746], ["N", 0.0, 0.5, 0.1889], ["N", 0.1667, 0.8333, 0.1889], ["N", 0.0, 0.0, 0.1889], ["N", 0.1667, 0.3333, 0.1889], ["N", 0.3333, 0.6667, 0.1889], ["N", 0.3333, 0.1667, 0.1889], ["N", 0.5, 0.5, 0.1889], ["N", 0.6667, 0.8333, 0.1889], ["N", 0.5, 0.0, 0.1889], ["N", 0.6667, 0.3333, 0.1889], ["N", 0.8333, 0.6667, 0.1889], ["N", 0.8333, 0.1667, 0.1889], ["Ga", 0.0, 0.5, 0.2328], ["Ga", 0.1667, 0.8333, 0.2328], ["Ga", 0.0, 0.0, 0.2328], ["Ga", 0.1667, 0.3333, 0.2328], ["Ga", 0.3333, 0.6667, 0.2328], ["Ga", 0.3333, 0.1667, 0.2328], ["Ga", 0.5, 0.5, 0.2328], ["Ga", 0.6667, 0.8333, 0.2328], ["Ga", 0.5, 0.0, 0.2328], ["Ga", 0.6667, 0.3333, 0.2328], ["Ga", 0.8333, 0.6667, 0.2328], ["Ga", 0.8333, 0.1667, 0.2328], ["N", 0.1667, 0.6667, 0.2471], ["N", 0.3333, 1.0, 0.2471], ["N", 0.1667, 0.1667, 0.2471], ["N", 0.3333, 0.5, 0.2471], ["N", 0.5, 0.8333, 0.2471], ["N", 0.5, 0.3333, 0.2471], ["N", 0.6667, 0.6667, 0.2471], ["N", 0.8333, 1.0, 0.2471], ["N", 0.6667, 0.1667, 0.2471], ["N", 0.8333, 0.5, 0.2471], ["N", 0.0, 0.8333, 0.2471], ["N", 1.0, 0.3333, 0.2471], ["H", 0.3333, 1.0, 0.27], ["H", 0.1667, 0.1667, 0.27], ["H", 0.3333, 0.5, 0.27], ["H", 0.5, 0.8333, 0.27], ["H", 0.6667, 0.6667, 0.27], ["H", 0.6667, 0.1667, 0.27], ["H", 0.8333, 0.5, 0.27], ["H", 0.0, 0.8333, 0.27], ["H", 1.0, 0.3333, 0.27], ["O", 0.3219, 0.487, 0.7927], ["Hf", 0.0146, 0.8131, 0.6918], ["O", 0.9363, 0.3152, 0.7989], ["O", 0.798, 0.4966, 0.8146], ["Hf", 0.8324, 0.3954, 0.6958], ["Al", 0.1355, 0.4293, 0.7974], ["Hf", 0.0765, 0.4934, 0.8737], ["O", 0.0345, 0.7452, 0.7853], ["Hf", 0.4967, 0.9441, 0.8237], ["O", 0.3453, 0.9237, 0.9152], ["N", 0.0417, 0.9898, 0.6729], ["Hf", 0.4511, 0.8051, 0.7524], ["O", 0.3195, 0.051, 0.8661], ["Hf", 0.6632, 0.5036, 0.8905], ["O", 0.8261, 0.6757, 0.6707], ["O", 0.5567, 0.0012, 0.7786], ["Hf", 0.6649, 0.6251, 0.7023], ["Al", 0.3326, 0.8161, 0.6835], ["Al", 0.4598, 0.6541, 0.8057], ["Hf", 0.9447, 0.7036, 0.8282], ["O", 0.3399, 0.6743, 0.6659], ["N", 0.0518, 0.9002, 0.8473], ["O", 0.6512, 0.2791, 0.9569], ["N", 0.331, 0.1205, 0.9551], ["N", 0.3204, 0.2505, 0.8382], ["O", 0.9946, 0.151, 0.8463], ["O", 0.9941, 0.6212, 0.7234], ["O", 0.3287, 0.6658, 0.9553], ["Hf", 0.3202, 0.2983, 0.7955], ["Al", 0.2065, 0.7549, 0.7911], ["O", 0.875, 0.3388, 0.8571], ["O", 0.5289, 0.7895, 0.9189], ["O", 0.4831, 0.9713, 0.6697], ["O", 0.6808, 0.2847, 0.7711], ["O", 0.1238, 0.9401, 0.7296], ["N", 0.8536, 0.1666, 0.9577], ["O", 0.2942, 0.8689, 0.7607], ["Al", 0.745, 0.7604, 0.7712], ["O", 0.1906, 0.2442, 0.8982], ["O", 0.175, 0.4443, 0.8412], ["N", 0.8523, 0.7883, 0.7279], ["O", 0.1067, 0.6599, 0.9009], ["O", 0.7759, 0.7038, 0.915], ["O", 0.7707, 0.91, 0.8639], ["Al", 0.1871, 0.1597, 0.6844], ["O", 0.4802, 0.5079, 0.8977], ["Hf", 0.972, 0.6639, 0.9322], ["Al", 0.6436, 0.5194, 0.8207], ["Al", 0.2752, 0.0121, 0.7531], ["O", 0.5535, 0.9611, 0.7255], ["O", 0.0457, 0.0327, 0.9581], ["O", 0.4007, 0.8404, 0.8619], ["O", 0.6855, 0.8749, 0.6691], ["O", 0.5223, 0.579, 0.8346], ["Hf", 0.7562, 0.2986, 0.8172], ["O", 0.875, 0.9571, 0.7768], ["O", 0.5814, 0.8204, 0.8244], ["O", 0.2414, 0.4835, 0.7161], ["Hf", 0.7128, 0.9839, 0.9343], ["Hf", 0.8318, 0.3192, 0.934], ["O", 0.2915, 0.7266, 0.7184], ["O", 0.8849, 0.0314, 0.9086], ["O", 0.1384, 0.1928, 0.7207], ["O", 0.987, 0.3812, 0.7197], ["Al", 0.4669, 0.2201, 0.8582], ["O", 0.5324, 0.4107, 0.7889], ["O", 0.8254, 0.2102, 0.6686], ["Al", 0.5859, 0.1235, 0.7486], ["Hf", 0.9117, 0.8657, 0.8822], ["Al", 0.3868, 0.5879, 0.6931], ["Hf", 0.2346, 0.8436, 0.8721], ["O", 0.5279, 0.6858, 0.7172], ["O", 0.2628, 0.5274, 0.8968], ["O", 0.1821, 0.3495, 0.96], ["O", 0.1528, 0.2956, 0.6697], ["O", 0.3651, 0.7461, 0.7979], ["O", 0.4325, 0.1394, 0.7349], ["Hf", 0.3034, 0.3932, 0.8698], ["Hf", 0.0618, 0.205, 0.9324], ["O", 0.7432, 0.0966, 0.8288], ["O", 0.1138, 0.2518, 0.7871], ["O", 0.9783, 0.3124, 0.9046], ["O", 0.4933, 0.5329, 0.6714], ["O", 0.1285, 0.8115, 0.9614], ["Hf", 0.8401, 0.1384, 0.8711], ["Al", 0.7015, 0.6889, 0.9502], ["O", 0.7245, 0.8479, 0.9637], ["O", 0.5254, 0.2701, 0.8974], ["O", 0.9695, 0.4969, 0.9579], ["O", 0.5699, 0.7238, 0.772], ["Al", 0.9378, 0.6939, 0.7516], ["O", 0.0609, 0.8728, 0.9123], ["Hf", 0.4838, 0.1315, 0.9298], ["O", 0.1383, 0.5675, 0.7724], ["Al", 0.2249, 0.0331, 0.8299], ["O", 0.8483, 0.0689, 0.7192], ["O", 0.7611, 0.7217, 0.8094], ["O", 0.5255, 0.9784, 0.9577], ["Al", 0.6459, 0.4196, 0.7593], ["O", 0.2746, 0.8986, 0.8203], ["O", 0.183, 0.8209, 0.67], ["Al", 0.4025, 0.8256, 0.9355], ["Hf", 0.9664, 0.0053, 0.7356], ["O", 0.0842, 0.647, 0.844], ["O", 0.8194, 0.4811, 0.9108], ["O", 0.6931, 0.1282, 0.907], ["Al", 0.4128, 0.5937, 0.9246], ["O", 0.3588, 0.1945, 0.6751], ["O", 0.5536, 0.1576, 0.8329], ["O", 0.6001, 0.3998, 0.8511], ["O", 0.8237, 0.6477, 0.9649], ["Al", 0.0991, 0.3221, 0.7063], ["Al", 0.129, 0.5626, 0.7314], ["Al", 0.5256, 0.2539, 0.6995], ["O", 0.6675, 0.2064, 0.7128], ["Al", 0.1612, 0.9726, 0.944], ["O", 0.2476, 0.0882, 0.7864], ["Al", 0.6794, 0.7569, 0.842], ["Hf", 0.6923, 0.0328, 0.6915], ["N", 0.7881, 0.6683, 0.8608], ["Hf", 0.9233, 0.1259, 0.8059], ["O", 0.7646, 0.5999, 0.7644], ["O", 0.6534, 0.3322, 0.6679], ["O", 0.971, 0.5093, 0.6664], ["O", 0.5219, 0.5653, 0.9563], ["N", 0.6298, 0.4337, 0.7183]]}, "structure_after_r2scan": {"lattice_angstrom": [[9.567, 5.524, 0.0], [-9.567, 5.524, 0.0], [0.0, 0.0, 44.632]], "sites_fractional": [["Ga", 0.0002, 0.5024, 0.6276], ["Ga", 0.1708, 0.8343, 0.6266], ["Ga", 0.0028, 0.002, 0.6282], ["Ga", 0.1664, 0.331, 0.6284], ["Ga", 0.3376, 0.6676, 0.6261], ["Ga", 0.3394, 0.1728, 0.6301], ["Ga", 0.5021, 0.5056, 0.6301], ["Ga", 0.6721, 0.8413, 0.6295], ["Ga", 0.5019, 0.9997, 0.6293], ["Ga", 0.6672, 0.3325, 0.6281], ["Ga", 0.8309, 0.6648, 0.6274], ["Ga", 0.8371, 0.1731, 0.6289], ["N", 0.1697, 0.6673, 0.6134], ["N", 0.3371, 0.0053, 0.6151], ["N", 0.173, 0.1688, 0.6139], ["N", 0.334, 0.4986, 0.6146], ["N", 0.5036, 0.8359, 0.6135], ["N", 0.5023, 0.3391, 0.6152], ["N", 0.6672, 0.6711, 0.6147], ["N", 0.8389, 0.0067, 0.6141], ["N", 0.666, 0.1655, 0.6141], ["N", 0.8311, 0.4996, 0.6134], ["N", 0.001, 0.8304, 0.6139], ["N", 0.0038, 0.3368, 0.6141], ["Ga", 0.1667, 0.6663, 0.57], ["Ga", 0.3346, 0.0017, 0.5708], ["Ga", 0.1679, 0.1669, 0.5706], ["Ga", 0.3334, 0.4991, 0.5707], ["Ga", 0.5013, 0.8345, 0.5703], ["Ga", 0.5, 0.3343, 0.5711], ["Ga", 0.6664, 0.6675, 0.5709], ["Ga", 0.834, 0.0011, 0.5708], ["Ga", 0.6665, 0.1661, 0.5707], ["Ga", 0.8327, 0.4999, 0.5702], ["Ga", 0.9998, 0.8328, 0.5704], ["Ga", 0.0004, 0.3333, 0.5706], ["N", 0.0, 0.5, 0.5561], ["N", 0.1667, 0.8333, 0.5561], ["N", 0.0, 0.0, 0.5561], ["N", 0.1667, 0.3333, 0.5561], ["N", 0.3333, 0.6667, 0.5561], ["N", 0.3333, 0.1667, 0.5561], ["N", 0.5, 0.5, 0.5561], ["N", 0.6667, 0.8333, 0.5561], ["N", 0.5, 0.0, 0.5561], ["N", 0.6667, 0.3333, 0.5561], ["N", 0.8333, 0.6667, 0.5561], ["N", 0.8333, 0.1667, 0.5561], ["Ga", 0.0, 0.5, 0.5123], ["Ga", 0.1667, 0.8333, 0.5123], ["Ga", 0.0, 0.0, 0.5123], ["Ga", 0.1667, 0.3333, 0.5123], ["Ga", 0.3333, 0.6667, 0.5123], ["Ga", 0.3333, 0.1667, 0.5123], ["Ga", 0.5, 0.5, 0.5123], ["Ga", 0.6667, 0.8333, 0.5123], ["Ga", 0.5, 0.0, 0.5123], ["Ga", 0.6667, 0.3333, 0.5123], ["Ga", 0.8333, 0.6667, 0.5123], ["Ga", 0.8333, 0.1667, 0.5123], ["N", 0.1667, 0.6667, 0.4979], ["N", 0.3333, 1.0, 0.4979], ["N", 0.1667, 0.1667, 0.4979], ["N", 0.3333, 0.5, 0.4979], ["N", 0.5, 0.8333, 0.4979], ["N", 0.5, 0.3333, 0.4979], ["N", 0.6667, 0.6667, 0.4979], ["N", 0.8333, 1.0, 0.4979], ["N", 0.6667, 0.1667, 0.4979], ["N", 0.8333, 0.5, 0.4979], ["N", 0.0, 0.8333, 0.4979], ["N", 1.0, 0.3333, 0.4979], ["Ga", 0.1667, 0.6667, 0.4541], ["Ga", 0.3333, 1.0, 0.4541], ["Ga", 0.1667, 0.1667, 0.4541], ["Ga", 0.3333, 0.5, 0.4541], ["Ga", 0.5, 0.8333, 0.4541], ["Ga", 0.5, 0.3333, 0.4541], ["Ga", 0.6667, 0.6667, 0.4541], ["Ga", 0.8333, 1.0, 0.4541], ["Ga", 0.6667, 0.1667, 0.4541], ["Ga", 0.8333, 0.5, 0.4541], ["Ga", 0.0, 0.8333, 0.4541], ["Ga", 1.0, 0.3333, 0.4541], ["N", 0.0, 0.5, 0.4397], ["N", 0.1667, 0.8333, 0.4397], ["N", 0.0, 0.0, 0.4397], ["N", 0.1667, 0.3333, 0.4397], ["N", 0.3333, 0.6667, 0.4397], ["N", 0.3333, 0.1667, 0.4397], ["N", 0.5, 0.5, 0.4397], ["N", 0.6667, 0.8333, 0.4397], ["N", 0.5, 0.0, 0.4397], ["N", 0.6667, 0.3333, 0.4397], ["N", 0.8333, 0.6667, 0.4397], ["N", 0.8333, 0.1667, 0.4397], ["Ga", 0.0, 0.5, 0.3959], ["Ga", 0.1667, 0.8333, 0.3959], ["Ga", 0.0, 0.0, 0.3959], ["Ga", 0.1667, 0.3333, 0.3959], ["Ga", 0.3333, 0.6667, 0.3959], ["Ga", 0.3333, 0.1667, 0.3959], ["Ga", 0.5, 0.5, 0.3959], ["Ga", 0.6667, 0.8333, 0.3959], ["Ga", 0.5, 0.0, 0.3959], ["Ga", 0.6667, 0.3333, 0.3959], ["Ga", 0.8333, 0.6667, 0.3959], ["Ga", 0.8333, 0.1667, 0.3959], ["N", 0.1667, 0.6667, 0.3815], ["N", 0.3333, 1.0, 0.3815], ["N", 0.1667, 0.1667, 0.3815], ["N", 0.3333, 0.5, 0.3815], ["N", 0.5, 0.8333, 0.3815], ["N", 0.5, 0.3333, 0.3815], ["N", 0.6667, 0.6667, 0.3815], ["N", 0.8333, 1.0, 0.3815], ["N", 0.6667, 0.1667, 0.3815], ["N", 0.8333, 0.5, 0.3815], ["N", 0.0, 0.8333, 0.3815], ["N", 1.0, 0.3333, 0.3815], ["H", 0.3333, 1.0, 0.3587], ["H", 0.1667, 0.1667, 0.3587], ["H", 0.3333, 0.5, 0.3587], ["H", 0.5, 0.8333, 0.3587], ["H", 0.6667, 0.6667, 0.3587], ["H", 0.6667, 0.1667, 0.3587], ["H", 0.8333, 0.5, 0.3587], ["H", 0.0, 0.8333, 0.3587], ["H", 1.0, 0.3333, 0.3587], ["Ga", 0.9949, 0.4964, 0.9995], ["Ga", 0.1606, 0.8287, 0.002], ["Ga", 0.001, 0.0041, 0.9993], ["Ga", 0.166, 0.3336, 0.9998], ["Ga", 0.3281, 0.6615, 0.9982], ["Ga", 0.3285, 0.1619, 0.9962], ["Ga", 0.4945, 0.5025, 0.9988], ["Ga", 0.6706, 0.8361, 0.0046], ["Ga", 0.4997, 0.9963, 0.0006], ["Ga", 0.66, 0.3258, 0.9989], ["Ga", 0.8324, 0.6621, 0.0063], ["Ga", 0.8349, 0.167, 0.9994], ["N", 0.1629, 0.6621, 0.0138], ["N", 0.3323, 0.9962, 0.0139], ["N", 0.1686, 0.1678, 0.0141], ["N", 0.3311, 0.5006, 0.0142], ["N", 0.4966, 0.8281, 0.0141], ["N", 0.4958, 0.3332, 0.0116], ["N", 0.6622, 0.6636, 0.016], ["N", 0.8376, 0.0039, 0.0157], ["N", 0.6646, 0.163, 0.0144], ["N", 0.8273, 0.4899, 0.0155], ["N", 0.9977, 0.8363, 0.0158], ["N", 0.9997, 0.3342, 0.0143], ["Ga", 0.1662, 0.6655, 0.0579], ["Ga", 0.3336, 0.0004, 0.0578], ["Ga", 0.1675, 0.1671, 0.0576], ["Ga", 0.333, 0.5002, 0.0578], ["Ga", 0.4983, 0.8324, 0.0582], ["Ga", 0.499, 0.3331, 0.0568], ["Ga", 0.6648, 0.6654, 0.0593], ["Ga", 0.8356, 0.0019, 0.0588], ["Ga", 0.6668, 0.1663, 0.058], ["Ga", 0.8325, 0.4968, 0.0588], ["Ga", 0.0006, 0.8355, 0.059], ["Ga", 0.0002, 0.3335, 0.0578], ["N", 0.0, 0.5, 0.0725], ["N", 0.1667, 0.8333, 0.0725], ["N", 0.0, 0.0, 0.0725], ["N", 0.1667, 0.3333, 0.0725], ["N", 0.3333, 0.6667, 0.0725], ["N", 0.3333, 0.1667, 0.0725], ["N", 0.5, 0.5, 0.0725], ["N", 0.6667, 0.8333, 0.0725], ["N", 0.5, 0.0, 0.0725], ["N", 0.6667, 0.3333, 0.0725], ["N", 0.8333, 0.6667, 0.0725], ["N", 0.8333, 0.1667, 0.0725], ["Ga", 0.0, 0.5, 0.1164], ["Ga", 0.1667, 0.8333, 0.1164], ["Ga", 0.0, 0.0, 0.1164], ["Ga", 0.1667, 0.3333, 0.1164], ["Ga", 0.3333, 0.6667, 0.1164], ["Ga", 0.3333, 0.1667, 0.1164], ["Ga", 0.5, 0.5, 0.1164], ["Ga", 0.6667, 0.8333, 0.1164], ["Ga", 0.5, 0.0, 0.1164], ["Ga", 0.6667, 0.3333, 0.1164], ["Ga", 0.8333, 0.6667, 0.1164], ["Ga", 0.8333, 0.1667, 0.1164], ["N", 0.1667, 0.6667, 0.1307], ["N", 0.3333, 1.0, 0.1307], ["N", 0.1667, 0.1667, 0.1307], ["N", 0.3333, 0.5, 0.1307], ["N", 0.5, 0.8333, 0.1307], ["N", 0.5, 0.3333, 0.1307], ["N", 0.6667, 0.6667, 0.1307], ["N", 0.8333, 1.0, 0.1307], ["N", 0.6667, 0.1667, 0.1307], ["N", 0.8333, 0.5, 0.1307], ["N", 0.0, 0.8333, 0.1307], ["N", 1.0, 0.3333, 0.1307], ["Ga", 0.1667, 0.6667, 0.1746], ["Ga", 0.3333, 1.0, 0.1746], ["Ga", 0.1667, 0.1667, 0.1746], ["Ga", 0.3333, 0.5, 0.1746], ["Ga", 0.5, 0.8333, 0.1746], ["Ga", 0.5, 0.3333, 0.1746], ["Ga", 0.6667, 0.6667, 0.1746], ["Ga", 0.8333, 1.0, 0.1746], ["Ga", 0.6667, 0.1667, 0.1746], ["Ga", 0.8333, 0.5, 0.1746], ["Ga", 0.0, 0.8333, 0.1746], ["Ga", 1.0, 0.3333, 0.1746], ["N", 0.0, 0.5, 0.1889], ["N", 0.1667, 0.8333, 0.1889], ["N", 0.0, 0.0, 0.1889], ["N", 0.1667, 0.3333, 0.1889], ["N", 0.3333, 0.6667, 0.1889], ["N", 0.3333, 0.1667, 0.1889], ["N", 0.5, 0.5, 0.1889], ["N", 0.6667, 0.8333, 0.1889], ["N", 0.5, 0.0, 0.1889], ["N", 0.6667, 0.3333, 0.1889], ["N", 0.8333, 0.6667, 0.1889], ["N", 0.8333, 0.1667, 0.1889], ["Ga", 0.0, 0.5, 0.2328], ["Ga", 0.1667, 0.8333, 0.2328], ["Ga", 0.0, 0.0, 0.2328], ["Ga", 0.1667, 0.3333, 0.2328], ["Ga", 0.3333, 0.6667, 0.2328], ["Ga", 0.3333, 0.1667, 0.2328], ["Ga", 0.5, 0.5, 0.2328], ["Ga", 0.6667, 0.8333, 0.2328], ["Ga", 0.5, 0.0, 0.2328], ["Ga", 0.6667, 0.3333, 0.2328], ["Ga", 0.8333, 0.6667, 0.2328], ["Ga", 0.8333, 0.1667, 0.2328], ["N", 0.1667, 0.6667, 0.2471], ["N", 0.3333, 1.0, 0.2471], ["N", 0.1667, 0.1667, 0.2471], ["N", 0.3333, 0.5, 0.2471], ["N", 0.5, 0.8333, 0.2471], ["N", 0.5, 0.3333, 0.2471], ["N", 0.6667, 0.6667, 0.2471], ["N", 0.8333, 1.0, 0.2471], ["N", 0.6667, 0.1667, 0.2471], ["N", 0.8333, 0.5, 0.2471], ["N", 0.0, 0.8333, 0.2471], ["N", 1.0, 0.3333, 0.2471], ["H", 0.3333, 1.0, 0.27], ["H", 0.1667, 0.1667, 0.27], ["H", 0.3333, 0.5, 0.27], ["H", 0.5, 0.8333, 0.27], ["H", 0.6667, 0.6667, 0.27], ["H", 0.6667, 0.1667, 0.27], ["H", 0.8333, 0.5, 0.27], ["H", 0.0, 0.8333, 0.27], ["H", 1.0, 0.3333, 0.27], ["O", 0.29, 0.4818, 0.7929], ["Hf", 0.0181, 0.831, 0.6881], ["O", 0.9083, 0.3152, 0.7994], ["O", 0.7516, 0.4876, 0.8174], ["Hf", 0.8367, 0.3989, 0.6982], ["Al", 0.1045, 0.4262, 0.7961], ["Hf", 0.0533, 0.4897, 0.8737], ["O", 0.9972, 0.7338, 0.7864], ["Hf", 0.468, 0.9476, 0.8254], ["O", 0.3246, 0.9186, 0.9171], ["N", 0.0379, 0.9976, 0.6684], ["Hf", 0.422, 0.8196, 0.7546], ["O", 0.2872, 0.0517, 0.8713], ["Hf", 0.6395, 0.4978, 0.8919], ["O", 0.8285, 0.6758, 0.6697], ["O", 0.5285, 0.0111, 0.7801], ["Hf", 0.6793, 0.6317, 0.7034], ["Al", 0.3326, 0.8186, 0.6838], ["Al", 0.418, 0.6534, 0.8068], ["Hf", 0.9063, 0.6945, 0.8295], ["O", 0.3502, 0.6803, 0.6677], ["N", 0.0153, 0.8889, 0.8501], ["O", 0.6378, 0.2751, 0.9571], ["N", 0.3188, 0.1182, 0.9553], ["N", 0.281, 0.2306, 0.8345], ["O", 0.9627, 0.1383, 0.8445], ["O", 0.966, 0.5951, 0.7263], ["O", 0.3157, 0.6624, 0.956], ["Hf", 0.2838, 0.2893, 0.7918], ["Al", 0.1772, 0.7712, 0.792], ["O", 0.8508, 0.3366, 0.8576], ["O", 0.5123, 0.786, 0.9195], ["O", 0.4855, 0.9742, 0.6711], ["O", 0.6598, 0.2922, 0.7729], ["O", 0.1595, 0.9924, 0.7166], ["N", 0.8407, 0.1639, 0.9573], ["O", 0.2636, 0.8793, 0.7607], ["Al", 0.7036, 0.7602, 0.7742], ["O", 0.1836, 0.251, 0.8963], ["O", 0.1504, 0.4437, 0.8414], ["N", 0.8893, 0.8074, 0.7258], ["O", 0.0911, 0.6548, 0.9026], ["O", 0.7614, 0.6972, 0.9167], ["O", 0.734, 0.9027, 0.8667], ["Al", 0.1824, 0.1481, 0.6867], ["O", 0.4646, 0.5112, 0.8999], ["Hf", 0.9545, 0.6593, 0.9327], ["Al", 0.5966, 0.5108, 0.8212], ["Al", 0.2759, 0.0313, 0.7463], ["O", 0.5466, 0.9617, 0.7274], ["O", 0.0358, 0.0316, 0.9574], ["O", 0.367, 0.8444, 0.8627], ["O", 0.6874, 0.8757, 0.6696], ["O", 0.4733, 0.5732, 0.8367], ["Hf", 0.729, 0.2961, 0.8173], ["O", 0.8469, 0.9429, 0.7789], ["O", 0.5464, 0.8178, 0.8261], ["O", 0.2555, 0.4987, 0.7166], ["Hf", 0.6996, 0.9809, 0.9341], ["Hf", 0.818, 0.3168, 0.9338], ["O", 0.2765, 0.7345, 0.7195], ["O", 0.8739, 0.0314, 0.9085], ["O", 0.133, 0.2029, 0.7205], ["O", 0.9973, 0.384, 0.7192], ["Al", 0.4352, 0.2149, 0.8596], ["O", 0.5009, 0.4108, 0.7876], ["O", 0.8283, 0.1978, 0.6695], ["Al", 0.5861, 0.1338, 0.7486], ["Hf", 0.8787, 0.8586, 0.8842], ["Al", 0.4043, 0.5941, 0.6937], ["Hf", 0.1985, 0.8389, 0.8749], ["O", 0.5469, 0.6884, 0.7178], ["O", 0.2475, 0.5266, 0.8962], ["O", 0.173, 0.3469, 0.9591], ["O", 0.166, 0.3018, 0.6694], ["O", 0.3299, 0.7549, 0.8003], ["O", 0.4427, 0.1494, 0.7316], ["Hf", 0.2968, 0.4077, 0.8677], ["Hf", 0.0549, 0.206, 0.9304], ["O", 0.7147, 0.094, 0.829], ["O", 0.0777, 0.2461, 0.7856], ["O", 0.9628, 0.3094, 0.904], ["O", 0.506, 0.5371, 0.6716], ["O", 0.1141, 0.8079, 0.9617], ["Hf", 0.8168, 0.1356, 0.8705], ["Al", 0.6877, 0.6844, 0.9517], ["O", 0.7129, 0.846, 0.9637], ["O", 0.5135, 0.2681, 0.8979], ["O", 0.9552, 0.4915, 0.9581], ["O", 0.5289, 0.7267, 0.7734], ["Al", 0.9127, 0.6856, 0.7508], ["O", 0.044, 0.8666, 0.9121], ["Hf", 0.4698, 0.1272, 0.93], ["O", 0.1198, 0.5704, 0.7725], ["Al", 0.1858, 0.0339, 0.8374], ["O", 0.8442, 0.0474, 0.7236], ["O", 0.7104, 0.7042, 0.8109], ["O", 0.5131, 0.9751, 0.9579], ["Al", 0.6221, 0.4232, 0.7589], ["O", 0.2421, 0.9153, 0.8208], ["O", 0.1843, 0.82, 0.6688], ["Al", 0.3872, 0.8224, 0.9361], ["Hf", 0.9849, 0.0151, 0.7403], ["O", 0.0485, 0.645, 0.8462], ["O", 0.8042, 0.4783, 0.9106], ["O", 0.676, 0.1237, 0.9075], ["Al", 0.3941, 0.59, 0.9257], ["O", 0.3578, 0.1987, 0.674], ["O", 0.5303, 0.1609, 0.8359], ["O", 0.5397, 0.3996, 0.8533], ["O", 0.8094, 0.6416, 0.966], ["Al", 0.1164, 0.3388, 0.7046], ["Al", 0.1207, 0.5635, 0.7319], ["Al", 0.5189, 0.2627, 0.6969], ["O", 0.7009, 0.2115, 0.7178], ["Al", 0.1497, 0.9684, 0.9435], ["O", 0.2032, 0.1006, 0.7714], ["Al", 0.6393, 0.75, 0.8445], ["Hf", 0.7009, 0.0311, 0.6946], ["N", 0.7512, 0.6634, 0.8621], ["Hf", 0.8901, 0.1193, 0.8045], ["O", 0.7304, 0.6152, 0.7604], ["O", 0.6547, 0.3187, 0.669], ["O", 0.9729, 0.5033, 0.6673], ["O", 0.5095, 0.5623, 0.9578], ["N", 0.627, 0.4318, 0.7177]]}, "definitions": "The barrier for holes is the channel's valence edge less the insulator's, and that for electrons is the insulator's conduction edge less the channel's. By our own rule, the glass's valence edge passes over one filled level for every 20 anions, which in oxides usually puts it 0.2 to 0.7 eV under the highest, and with nitrogen can put it further. Its conduction edge passes over up to as many empty levels that are spread over fewer than ten atoms.", "run_times": ["r²SCAN and HSE06 on the channel's crystal (4 atoms): 11 s on 16 vCPUs (Intel Xeon).", "melt, quench and vibrations of the glass with PET-MAD, 6 runs (112 atoms): 1,191 to 1,265 s each on 4 vCPUs (Intel Xeon).", "r²SCAN relaxation of the glass in the DFT code, 6 runs (112 atoms): 150 to 450 s each on 16 vCPUs (AMD EPYC).", "levels of the glass in the DFT code, once with HSE06 and twice with dielectric-dependent PBE0, 6 runs (112 atoms): 351 to 1,227 s each on 16 vCPUs (AMD EPYC, Intel Xeon).", "melt and quench of the insulator on the channel with PET-MAD, 10 runs (294 atoms): 989 to 1,937 s each on 16 vCPUs (AMD EPYC, Intel Xeon).", "r²SCAN relaxation of the stack in the DFT code, 10 runs (384 atoms): 434 to 1,218 s each on 16 vCPUs (AMD EPYC, Intel Xeon)."]}